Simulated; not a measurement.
{"formula": "Mg2VO4", "space_group": "I4_1/amd", "property": "lattice thermal conductivity", "of": {"temperature_K": 300}, "method": {"name": "the phonons' Boltzmann equation with three-phonon, four-phonon and isotope scattering but none by spins, and wave-like tunnelling between branches, on forces from r²SCAN+U", "program": "The DFT code, phono3py 4.13 and FourPhonon 1.3, with our own scripts for the force constants", "known_error": "Our test against measurement left out runs that failed such a check."}, "notes": ["The crystal is taken as perfectly ordered, and any mixing of its elements on one kind of site, as in a solid solution, would usually lower the conductivity, and greatly if their masses differ widely.", "The forces are those of the ferromagnetic state that was calculated, at 0 K. Heat that the spins carry is left out, and so is their scattering of phonons. That scattering would lower the lattice's part, above all where the spins are disordered. In our test at 300 K, MnF₂, MnO and MnTe, and NiO and Fe₂O₃ with a U, came out at 0.7 to 1.4 times their measured conductivities, but Cr₂O₃ at 3.4 times.", "Wavevectors q are in the reciprocal axes of the conventional cell.", "The remaining notes are on the crystal's structure and ground state.", "A real form can lie above another if it is made at high pressure or temperature. DFT can also misrank two forms, as r²SCAN puts rutile above anatase, and hcp Co above bcc.", "r²SCAN+U can choose the wrong magnetic order, or give one to a crystal that really has none.", "A U can give moments to a compound with one d electron that really has none, as it does the metal SrVO₃, and VO₂, whose ions really pair."], "caution": "Some of these results are doubtful; see the notes after them.", "structure": {"origin_choice": 2, "cell": {"a": 5.84, "c": 8.467}, "sites": [["Mg", "8c", 0, 0, 0], ["V", "4b", 0, 0.25, 0.375], ["O", "16h", 0, 0.0018, 0.2454]], "relaxed_in": "r²SCAN+U (U = 1 eV on V)", "starting_structure": "a calculated one from the Materials Project"}, "values": {"conductivity_W_per_m_K": null}, "ground_state": {"method": "r²SCAN+U", "program": "dft", "energy_above_hull_meV_per_atom": 43, "magnetic_order": "ferromagnetic", "kind_of_order_is_decided_in_this_method": false}, "notes_on_the_results": {"notes": ["The conductivity isn't settled, since the fitted force constants miss the harmonic forces by 7.2%, where the limit is 5%. That is a failure of the fit, which in a magnet or a metal can come of the electrons changing their state as the atoms move.", "The solution itself came to 14.9 W/(m K), as a mean over directions. That and the figures below may be far off, and count as no values. The force constants were fitted to the forces in 72 randomly displaced supercells, with Born charges found by perturbation theory with PBEsol+U, on the crystal as relaxed in that.", "By direction, the solution came to 15.2 W/(m K) in the plane of a and b, and 14.5 along c.", "The heat capacity is 2.96 MJ/(m³ K). In displacements as large as classical thermal motion's, the cubic forces are 18% of the harmonic ones. The strongest bonds set that figure, which says little of a loosely held atom. Over all the modes, most of which carry little heat, the phonons' widths are on average 1.4% of their frequencies. Four-phonon collisions make 4% of the scattering of those that carry the heat.", "Half of the heat is carried by phonons below 99 cm⁻¹, and nine tenths below 293, in a spectrum that reaches 819. Half is carried by free paths of over 44 nm, in modes that hold 0.77% of the heat capacity. Half is carried by phonons that are faster than 4.9 km/s, and half by those that live longer than 7.5 ps. These medians follow whichever modes still carry the heat, so more scattering can raise them.", "By frequency, in steps of 50 cm⁻¹ from zero, the shares of the heat are 16, 31, 22, 10, 6, 5, 4 and 2%, with 3% above 400. By branch, counted from the lowest at each wavevector, the first 6 carry 20, 34, 24, 1, 1 and 1%, and the other 36 together 19%.", "These are the 8 modes with the largest shares of the heat on this mesh of 490 wavevectors, each with its number of equivalent wavevectors, its frequency, speed and lifetime, and their joint share: branch 2 at q = (1/7, 0, 0), ×4, 42 cm⁻¹, 5.1 km/s, 98 ps, 8.1%; branch 3 at q = (1/7, 0, 1/5), ×8, 101 cm⁻¹, 8.7 km/s, 16 ps, 6.1%; branch 3 at q = (1/7, 0, 0), ×4, 71 cm⁻¹, 8.6 km/s, 22 ps, 5.0%; branch 2 at q = (1/7, 1/7, 0), ×4, 59 cm⁻¹, 5.0 km/s, 51 ps, 3.5%; branch 1 at q = (0, 0, 1/5), ×2, 41 cm⁻¹, 5.1 km/s, 80 ps, 3.1%; branch 2 at q = (0, 0, 1/5), ×2, 41 cm⁻¹, 5.1 km/s, 80 ps, 3.1%; branch 2 at q = (1/7, 1/7, 1/5), ×8, 71 cm⁻¹, 4.9 km/s, 26 ps, 2.9%; branch 1 at q = (1/7, 1/7, 0), ×4, 58 cm⁻¹, 4.9 km/s, 36 ps, 2.3%. The modes nearest Γ also stand for the longer waves that the mesh misses, so their shares, and those of the lowest frequencies, depend on the mesh.", "It would be 5% higher without four-phonon scattering, 1% higher with one isotope of each element, and 1% lower by relaxation times, which treat every collision as resisting the flow. Tunnelling between modes gives 5% of it, or 0.78 W/(m K), which is left out of the shares of the heat above. Tunnelling isn't calculated again for any figure in grains, with one isotope or without four-phonon scattering. Our own correction for the longest sound waves, which phono3py's mesh samples poorly, gives 15% of the conductivity. In grains of 100 nm, whose walls scatter every phonon, it is 9.35 W/(m K), or 63% as much.", "A separate calculation of its harmonic spectrum, by frozen waves, found no imaginary mode at its own wavevectors.", "The remaining notes are on the crystal's structure and ground state.", "Another structure of this formula, one built by analogy in space group Imma, lies 29 meV per atom below the crystal.", "The magnetic order is undecided, since the lowest states are too close to rank with confidence.", "The gap depends on the order: in r²SCAN+U and on the same k-points, another state, with opposed spins and no net moment, has a gap that is 0.11 eV wider."]}, "run_times": {"this_property": ["Drawing of randomly displaced supercells: 2 s on 4 vCPUs (AMD EPYC).", "r²SCAN+U single point, 76 runs (spin-polarised): from 16 s (42 atoms, 12 k-points) to 4.0 min (70 atoms, 12 k-points) on 16 vCPUs (AMD EPYC), summing to 1.8 h.", "PBEsol+U single point, 5 runs (14 atoms, spin-polarised): from 5 s (75 k-points, light settings) to 15 s (8×8×8 k-mesh) on 4 vCPUs (AMD EPYC), summing to 40 s.", "PBEsol+U search for the lowest filling of the orbitals, 2 runs (14 atoms, 16 k-points, spin-polarised, light settings): 3 to 30 s each on 4 vCPUs (AMD EPYC).", "PBEsol+U relaxation (14 atoms, 5×5×5 k-mesh, spin-polarised, 6 steps): 15 s on 4 vCPUs (AMD EPYC).", "PBEsol+U relaxation (14 atoms, 7×7×7 k-mesh, spin-polarised, 2 steps): 6 s on 16 vCPUs (AMD EPYC).", "PBEsol+U single point with band energies (14 atoms, 7×7×7 k-mesh, bands at 96 k-points, spin-polarised): 9 s on 16 vCPUs (AMD EPYC).", "PBEsol+U single point with band energies, 2 runs (14 atoms, 7×7×7 k-mesh, spin-polarised): 12 s (bands at 18 k-points) and 12 s (bands at 6 k-points) on 4 vCPUs (AMD EPYC).", "PBEsol+U DFPT permittivity and Born charges with their ground state (14 atoms, 7×7×7 k-mesh, spin-polarised): 2.7 min on 16 vCPUs (AMD EPYC).", "phono3py and FourPhonon, phonon Boltzmann transport with three-phonon scattering and randomly sampled four-phonon processes, after a fit of force constants to given forces (14 atoms, 490 three-phonon q-points): 3.7 min on 16 vCPUs (AMD EPYC).", "Together these used 30 vCPU-hours."]}}